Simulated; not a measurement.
{"formula": "Y2In5Sn", "space_group": "Pbam", "property": "orbital make-up of the electronic states", "method": {"name": "r²SCAN, with Löwdin's projections of the states", "program": "our DFT code", "known_error": "In our tests on 61 crystals, our DFT code and VASP agreed within 0.05 eV on a centre and 1 point on a share nine times in ten, but another choice of orbitals often changes a share by 10 to 60% of itself, and typically moves a centre by 0.1 eV, or by 0.3 for an early metal's d and 0.7 for a metal's p."}, "notes": ["Our DFT code projects the states on free atoms' orbitals, made orthogonal by Löwdin's method, and our own script averages over energy, so counts and shares are approximate.", "A shell's centre is the mean energy of the middle 80% of its filled states, over all its element's atoms, and its marks are the means around their 10% and 90% points. Its count includes its share of the bonds, so a formally empty shell has one too.", "Energies are from the Fermi level, and states are counted down to −17 eV. A shell may have gaps between its marks, so its centre is a mean and needn't be a level. Weight in a distant band can pull a mark far out, and the centre too.", "Densities of states are of both spins, and are converged to about 5%, except beside narrow peaks and in dips. Those at the Fermi level are averaged over about 0.1 eV, so beside a steep edge they take in its tail.", "The rest of the states lies in shells that aren't named, such as most elements' outer s, or in no orbital, as between the atoms. Most metals' empty p shells aren't projected on, so their neighbours' counts and shares take in part of that weight.", "The d shell of Y is wide enough to take in part of the neighbours' states, so its weight in the filled states and at the Fermi level can be too high.", "These states are calculated without spin–orbit coupling, which would split In 5p and Sn 5p.", "The remaining notes are on the crystal's structure and ground state.", "r²SCAN puts grey tin, the reference for Sn, about 0.1 eV per atom too far below white tin, the metal (against the real difference in Mehl et al., arXiv:2010.07168). So a metal's formation energy can be about 0.1 eV too high for each Sn atom, as our fit to measured intermetallics also finds, with a wide scatter. That changes its energy above the hull only where elemental Sn is a competing phase."], "structure": {"cell": {"a": 6.6, "b": 13.128, "c": 4.587}, "sites": [["Y", "4g", 0.237, 0.3784, 0], ["In", "2b", 0, 0, 0.5], ["In", "4g", 0.2362, 0.1288, 0], ["In", "4h", 0.0126, 0.7514, 0.5], ["Sn", "2d", 0, 0.5, 0.5]], "relaxed_in": "r²SCAN", "starting_structure": "a calculated one from the Alexandria database"}, "values": {"filled_shells": {"Y 4d": {"electrons_per_atom": 2.3, "centre_eV": -2.39, "lower_mark_eV": -6.2, "upper_mark_eV": -0.5}, "In 5s": {"electrons_per_atom": 1.1, "centre_eV": -5.5, "lower_mark_eV": -8.7, "upper_mark_eV": -1.6}, "In 5p": {"electrons_per_atom": 1.9, "centre_eV": -3.28, "lower_mark_eV": -7.7, "upper_mark_eV": -0.7}, "Sn 5s": {"electrons_per_atom": 1.4, "centre_eV": -7.29, "lower_mark_eV": -9.4, "upper_mark_eV": -2.5}, "Sn 5p": {"electrons_per_atom": 2.5, "centre_eV": -3.01, "lower_mark_eV": -6.6, "upper_mark_eV": -0.9}}, "states_at_the_fermi_level_per_eV_per_atom": 0.34, "mean_states_per_eV_per_atom_in_ranges_from_the_fermi_level": {"−1.5 to 0 eV": 0.43, "−0.3 to 0 eV": 0.36, "0 to 0.3 eV": 0.43, "0 to 1.5 eV": 0.46}, "shares_at_the_fermi_level_percent": {"In 5p": 40, "Y 4d": 30, "In 5s": 14, "Sn 5p": 9, "Sn 5s": 3, "the rest": 4}, "states_at_the_fermi_level_per_eV_per_atom_of_its_element": {"Y 4d": 0.41, "In 5s": 0.077, "In 5p": 0.22, "Sn 5s": 0.079, "Sn 5p": 0.24}}, "ground_state": {"method": "r²SCAN", "program": "our DFT code", "energy_above_hull_meV_per_atom": 6, "magnetic_order": "none"}, "notes_on_the_results": {"notes": ["Within 1.5 eV of the Fermi level the density of states, per eV and atom and averaged over about 0.1 eV, is highest (0.57) at +1.45 eV. Within 1.5 eV of the Fermi level it is lowest (0.32) at −0.10 eV."]}, "run_times": {"this_property": ["Our DFT code, r²SCAN single point with density of states (16 atoms, 144 k-points, 700-point k-mesh for the density of states): 70 s on 16 vCPUs (AMD EPYC)."]}}